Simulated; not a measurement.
{"formula": "MgIr4", "space_group": "I4/m", "property": "plasma frequency and Fermi velocity", "method": {"name": "r²SCAN", "program": "The DFT code and BoltzTraP2 26.3.1", "known_error": "In our tests on 28 metals, its plasma frequencies missed the measured ones by 13% in the median and were mostly too high, most of all in the magnets Fe and FeSn, at 1.7 and 2.6 times the measured."}, "notes": ["BoltzTraP2 interpolated the bands from 1155 irreducible k-points. The sums over the Fermi surface are at 300 K, without spin–orbit coupling. The plasma frequency is Drude's, unscreened. All electrons are taken to have one mean free path λ, which isn't calculated. Correlations that make electrons heavier are left out."], "structure": {"cell": {"a": 6.107, "c": 3.864}, "sites": [["Mg", "2a", 0, 0, 0], ["Ir", "8h", 0.1924, 0.3986, 0]], "relaxed_in": "r²SCAN", "starting_structure": "a calculated one from the Alexandria database"}, "values": {"plasma_frequency_eV": 3.25, "rms_fermi_velocity_1e5_m_per_s": 3.24, "resistivity_times_mean_free_path_1e-16_ohm_m2": 16.6, "lowest_plasma_frequency_eV": 2.95, "highest_plasma_frequency_eV": 3.78, "resistivity_times_mean_free_path_along_best_axis_1e-16_ohm_m2": 12.4, "resistivity_times_mean_free_path_along_worst_axis_1e-16_ohm_m2": 20.0}, "ground_state": {"method": "r²SCAN", "program": "dft", "energy_above_hull_meV_per_atom": 76, "magnetic_order": "none"}, "notes_on_the_results": {"notes": ["The plasma frequency is 2.95 eV in the ab plane and 3.78 along c, with a root mean square of 3.25. On their own k-mesh, these sums have 0.55 states per eV and atom at the Fermi level.", "The resistivity times λ is 20.0 × 10⁻¹⁶ Ω m² in the ab plane and 12.4 along c, with a harmonic mean of 16.6."]}, "run_times": {"this_property": ["r²SCAN single point with band energies, 4 runs (5 atoms, 640 k-points): from 9 s to 27 s (both of those: bands at 320 k-points) on 4 vCPUs, summing to 69 s.", "r²SCAN single point with band energies (5 atoms, 640 k-points, bands at 1,155 k-points): 11 s on 16 vCPUs (Intel Xeon).", "BoltzTraP2, band interpolation and Boltzmann transport, 3 runs (5 atoms, 5 bands): from 4 s (168 irreducible k-points) to 9 s (1,155 irreducible k-points) on 4 vCPUs (Intel Xeon), summing to 17 s.", "Together these used 8.7 vCPU-minutes."]}}